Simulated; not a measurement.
{"formula": "Sr2ZrSe4", "space_group": "Pbam", "property": "phonon spectrum", "method": {"name": "harmonic phonons by finite displacements in r²SCAN+rVV10", "program": "Our DFT code for the forces and phonopy 4.13 for the interpolation, with our own scripts for the force constants and sums", "known_error": "In our tests of r²SCAN, 11 of 136 crystals with a measured structure had an imaginary mode, and in 7 crystals whose lowest mode was at 20i to 73i cm⁻¹, VASP's lay within 9 cm⁻¹ of it."}, "notes": ["The force constants are from frozen waves at 8 distinct wavevectors, on a superlattice that is at least 8 Å across.", "The LO–TO splitting is from Born charges and ε∞ found by perturbation theory in our DFT code with r²SCAN.", "The optical frequencies at Γ are without the shift of the longitudinal modes.", "The zone's boundary is listed only where a wave doubles the cell.", "The dispersion's lines are in the reciprocal axes of the conventional cell, and run from Γ up to the wave that doubles the primitive cell. A point with * is interpolated, which is least sure for the lowest branches, and can make a real mode imaginary. At ζ = 0 the longitudinal modes have their shift for that direction. On a superlattice under 10 Å across, a low mode with * can be off by half or more, as one was in our test of HfVGe.", "A negative frequency is an imaginary one.", "Wavevectors q are in the reciprocal axes of the conventional cell.", "The remaining notes are on the crystal's structure and ground state.", "The gap in r²SCAN+rVV10 is typically 20 to 30% too narrow, by our tests."], "caution": "Some of these results are doubtful; see the notes after them.", "structure": {"cell": {"a": 7.644, "b": 12.367, "c": 4.166}, "sites": [["Sr", "4g", 0.0935, 0.319, 0], ["Zr", "2b", 0, 0, 0.5], ["Se", "4g", 0.2254, 0.0508, 0], ["Se", "4h", 0.1215, 0.7995, 0.5]], "relaxed_in": "r²SCAN+rVV10", "starting_structure": "a calculated one from the Alexandria database"}, "values": {"has_imaginary_modes": true, "most_imaginary_frequency_cm-1": -26, "most_imaginary_at": "Γ", "highest_frequency_cm-1": 264, "optical_frequencies_at_gamma_cm-1": [-26, -22, 55, 56, 57, 73, 79, 79, 80, 88, 92, 95, 95, 114, 118, 119, 120, 122, 124, 128, 138, 142, 144, 152, 156, 157, 164, 166, 167, 171, 175, 177, 179, 181, 182, 195, 200, 226, 250], "highest_longitudinal_frequency_at_gamma_cm-1": 264, "frequencies_at_zone_boundary_cm-1": {"q = (1/2, 0, 0)": [-23, -23, 45, 45, 51, 51, 59, 59, 68, 68, 78, 78, 84, 84, 93, 93, 116, 116, 118, 118, 124, 124, 124, 124, 140, 140, 158, 158, 166, 166, 168, 168, 171, 171, 174, 174, 201, 201, 212, 212, 241, 241], "q = (1/2, 1/2, 0)": [-23, -23, 42, 42, 48, 48, 59, 59, 66, 66, 83, 83, 85, 85, 94, 94, 115, 115, 116, 116, 122, 122, 124, 124, 140, 140, 161, 161, 166, 166, 168, 168, 168, 168, 186, 186, 195, 195, 204, 204, 243, 243], "q = (0, 1/2, 0)": [-23, -23, 31, 31, 35, 35, 46, 46, 74, 74, 84, 84, 87, 87, 98, 98, 118, 118, 119, 119, 123, 123, 138, 138, 143, 143, 151, 151, 162, 162, 170, 170, 172, 172, 178, 178, 192, 192, 197, 197, 257, 257], "q = (0, 0, 1/2)": [14, 20, 46, 68, 73, 73, 76, 83, 86, 94, 94, 100, 101, 106, 107, 114, 115, 121, 122, 130, 133, 135, 138, 138, 138, 138, 142, 143, 160, 164, 165, 168, 182, 184, 184, 186, 188, 189, 194, 196, 213, 230], "q = (0, 1/2, 1/2)": [17, 17, 55, 55, 74, 74, 82, 82, 90, 90, 92, 92, 108, 108, 112, 112, 112, 112, 128, 128, 134, 134, 138, 138, 138, 138, 144, 144, 161, 161, 165, 165, 183, 183, 185, 185, 188, 188, 195, 195, 222, 222], "q = (1/2, 1/2, 1/2)": [19, 19, 59, 59, 74, 74, 77, 77, 92, 92, 106, 106, 106, 106, 114, 114, 118, 118, 118, 118, 132, 132, 140, 140, 142, 142, 142, 142, 170, 170, 172, 172, 175, 175, 178, 178, 180, 180, 190, 190, 220, 220], "q = (1/2, 0, 1/2)": [19, 19, 61, 61, 72, 72, 88, 88, 89, 89, 95, 95, 105, 105, 116, 116, 118, 118, 120, 120, 131, 131, 141, 141, 142, 142, 144, 144, 170, 170, 171, 171, 176, 176, 178, 178, 181, 181, 189, 189, 220, 220]}, "dispersion_cm-1": {"(ζ, 0, 0)": {"ζ = 0": [-26, -22, 0, 0, 0, 55, 56, 57, 75, 79, 79, 80, 88, 92, 95, 100, 114, 118, 119, 120, 123, 124, 128, 138, 142, 144, 152, 156, 157, 164, 167, 171, 175, 177, 177, 179, 181, 195, 200, 226, 227, 254], "ζ = 1/4*": [-24, -22, 26, 30, 42, 49, 51, 64, 69, 74, 75, 81, 82, 91, 97, 106, 106, 111, 119, 119, 123, 124, 129, 136, 138, 150, 153, 155, 156, 163, 168, 171, 172, 174, 176, 176, 195, 197, 201, 223, 231, 250], "ζ = 1/2": [-23, -23, 45, 45, 51, 51, 59, 59, 68, 68, 78, 78, 84, 84, 93, 93, 116, 116, 118, 118, 124, 124, 124, 124, 140, 140, 158, 158, 166, 166, 168, 168, 171, 171, 174, 174, 201, 201, 212, 212, 241, 241]}, "(0, ζ, 0)": {"ζ = 0": [-26, -22, 0, 0, 0, 55, 56, 58, 73, 79, 79, 80, 92, 93, 95, 95, 114, 118, 119, 120, 123, 124, 137, 139, 142, 144, 152, 156, 157, 165, 166, 167, 171, 175, 177, 179, 182, 195, 200, 201, 250, 264], "ζ = 1/4*": [-24, -22, 16, 17, 24, 45, 49, 64, 66, 79, 80, 83, 89, 91, 96, 97, 116, 118, 119, 120, 123, 123, 138, 139, 142, 144, 151, 153, 160, 164, 166, 169, 171, 174, 177, 179, 186, 194, 199, 199, 252, 262], "ζ = 1/2": [-23, -23, 31, 31, 35, 35, 46, 46, 74, 74, 84, 84, 87, 87, 98, 98, 118, 118, 119, 119, 123, 123, 138, 138, 143, 143, 151, 151, 162, 162, 170, 170, 172, 172, 178, 178, 192, 192, 197, 197, 257, 257]}, "(0, 0, ζ)": {"ζ = 0": [-22, 0, 0, 0, 55, 56, 57, 62, 73, 79, 79, 80, 88, 95, 95, 114, 118, 119, 120, 123, 124, 128, 137, 142, 144, 152, 156, 157, 157, 164, 166, 167, 171, 175, 179, 181, 182, 195, 200, 226, 227, 250], "ζ = 1/4*": [44, 48, 51, 53, 62, 72, 75, 84, 85, 93, 93, 103, 104, 107, 110, 111, 112, 117, 122, 123, 123, 124, 127, 138, 138, 147, 152, 153, 159, 161, 164, 169, 173, 174, 175, 176, 180, 187, 202, 218, 218, 237], "ζ = 1/2": [14, 20, 46, 68, 73, 73, 76, 83, 86, 94, 94, 100, 101, 106, 107, 114, 115, 121, 122, 130, 133, 135, 138, 138, 138, 138, 142, 143, 160, 164, 165, 168, 182, 184, 184, 186, 188, 189, 194, 196, 213, 230]}}, "density_of_states": {"bin_width_cm-1": 20, "percent_of_modes": [0, 3, 7, 10, 10, 13, 14, 11, 15, 10, 2, 3, 1], "percent_imaginary": 0.4}, "mean_frequency_cm-1": null, "zero_point_energy_meV_per_atom": null, "vibrational_entropy_J_per_K_mol_atoms": null, "isochoric_heat_capacity_J_per_K_mol_atoms": null}, "ground_state": {"method": "r²SCAN+rVV10", "program": "our DFT code", "energy_above_hull_meV_per_atom": 34, "magnetic_order": "none"}, "notes_on_the_results": {"notes": ["There are imaginary modes at 4 of the 8 wavevectors that were calculated. The lowest calculated mode is 26i cm⁻¹ at Γ. It has 82% of its kinetic energy on Zr, and moves the atoms mostly along c. Zr moves furthest. So the crystal would distort at 0 K, unless zero-point motion prevents it. Heat can make such a structure stable, which harmonic phonons can't show.", "The sums over the modes don't count as values, since they need every mode to be real. With every imaginary mode, which is 0.4% of all, taken as a real one of the same size, the sums over the zone give a mean frequency of 129 cm⁻¹, a zero-point energy of 23.9 meV per atom, and at 298 K an entropy of 39.9 and a heat capacity of 24.0 J/(K·mol of atoms)."]}, "run_times": {"this_property": ["Our DFT code, r²SCAN+rVV10 single point (14 atoms, 64 k-points): 26 s on 4 vCPUs (AMD EPYC).", "Our DFT code, r²SCAN+rVV10 single point, 62 runs: from 11 s (14 atoms, 64 k-points) to 45 s (28 atoms, 32 k-points) on 16 vCPUs (AMD EPYC), summing to 27 min.", "Our DFT code, r²SCAN DFPT permittivity and Born charges with their ground state (14 atoms, 60 k-points, further k-points of its own for the field's response): 67 s on 16 vCPUs (AMD EPYC).", "phonopy, phonon spectrum and thermal properties from given force constants (14 atoms): 3 s on 4 vCPUs (AMD EPYC).", "phonopy, phonon density of states from given force constants (14 atoms): 2 s on 4 vCPUs (AMD EPYC).", "phonopy, phonon dispersion from given force constants (14 atoms): 2 s on 4 vCPUs (AMD EPYC).", "Together these used 7.5 vCPU-hours."]}}